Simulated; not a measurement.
{"formula": "Pt5Cu4Ga", "space_group": "P4/mmm", "property": "Bader charges", "method": {"name": "r²SCAN, with Bader's analysis of the density", "program": "our DFT code", "known_error": "In our tests on over 100 crystals, our DFT code's and VASP's mean charges of an element differed by 0.01 e in the median, and by about 0.3 e at most, in perchlorates, where our DFT code's match a calculation with all the electrons."}, "notes": ["Sites are numbered by element in the order of the structure's list, and are given only where an element's atoms differ by 0.05 e or more.", "A Bader charge is not an oxidation state: in a salt it's usually smaller, and in an alloy it also counts how the atoms share the space.", "Our own script averages the atoms' charges, and gives any maximum of the density on a bond between two like atoms of a non-metal or metalloid to those atoms.", "Electrons between the atoms, as in an electride, count as an atom's unless the density has a maximum there.", "The values leave out spin–orbit coupling."], "values": {"mean_charges_e": {"Pt": -0.5, "Cu": 0.4, "Ga": 0.92}, "charges_of_unlike_sites_e": {"Pt1": -0.42, "Pt2": -0.43, "Pt3": -0.63}, "mean_basin_volumes_Å3": {"Pt": 17.2, "Cu": 10.1, "Ga": 9.8}}, "structure": {"cell": {"a": 2.806, "c": 17.349}, "sites": [["Pt", "1a", 0, 0, 0], ["Pt", "2g", 0, 0, 0.1985], ["Pt", "2g", 0, 0, 0.4005], ["Cu", "2h", 0.5, 0.5, 0.0992], ["Cu", "2h", 0.5, 0.5, 0.2968], ["Ga", "1d", 0.5, 0.5, 0.5]], "relaxed_in": "r²SCAN", "starting_structure": "a calculated one from the Alexandria database"}, "ground_state": {"method": "r²SCAN", "program": "our DFT code", "energy_above_hull_meV_per_atom": 50, "magnetic_order": "none"}, "run_times": {"this_property": ["Our DFT code, r²SCAN single point with Bader charges (10 atoms, 676 k-points): 31 s on 4 vCPUs (AMD EPYC)."]}}